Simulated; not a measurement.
{"formula": "NiGa2O4", "space_group": "R3m", "property": "a calculation that gave no result", "of": {"calculation": "a switching path"}, "method": {"name": "a switching path, for the crystal as relaxed in r²SCAN+U (U = 2.4 eV on Ni)", "program": "The DFT code for the ground state"}, "notes": ["The remaining notes are on the crystal's structure and ground state.", "In our tests on oxides of divalent Mn or Ni, the gap in r²SCAN with a U was mostly too narrow, by up to 1.8 eV.", "r²SCAN+U can choose the wrong magnetic order, or give one to a crystal that really has none."], "caution": "The crystal's structure or ground state is in some doubt; see the notes after the results.", "structure": {"cell": {"a": 5.861, "c": 14.45}, "sites": [["Ni", "3a", 0, 0, 0], ["Ni", "3a", 0, 0, 0.3737], ["Ga", "3a", 0, 0, 0.6184], ["Ga", "9b", 0.1693, 0.8307, 0.83], ["O", "3a", 0, 0, 0.2366], ["O", "3a", 0, 0, 0.7524], ["O", "9b", 0.1551, 0.8449, 0.0893], ["O", "9b", 0.1754, 0.8246, 0.5753]], "relaxed_in": "r²SCAN+U (U = 2.4 eV on Ni)", "starting_structure": "a calculated one from the Alexandria database"}, "ground_state": {"method": "r²SCAN+U", "program": "dft", "energy_above_hull_meV_per_atom": 65, "magnetic_order": "antiferromagnetic"}, "notes_on_the_results": {"notes": ["The polarisation would be the change from a reference, a non-polar structure halfway to the reversed crystal, and each one that DFT was given couldn't be relaxed, or changed too far as it relaxed.", "The remaining notes are on the crystal's structure and ground state.", "The crystal lies 65 meV per atom above another structure of this formula, one from OQMD in space group P4_122."]}, "run_times": {"this_calculation": ["r²SCAN+U relaxation, 6 runs (28 atoms, spin-polarised): from 14 s (32 k-points, 4 steps) to 54 s (192 k-points, 2 steps) on 16 vCPUs, summing to 3.0 min."]}}